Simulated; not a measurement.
{"formula": "CaCuRhO4", "space_group": "C2/c", "property": "relaxed structure and formation energy", "method": {"name": "r²SCAN+U (U = 3 eV on Cu)", "program": "dft", "known_error": "On oxides, oxysalts and halides of mono- and divalent Cu in our tests, each left out of the fit of its elements' energies, it missed measured formation enthalpies by 0.02 eV per atom on average. Its competing phases and elements may have used any of our builds. Put on one zero, their energies agreed within 0.13 meV per atom in nine of ten, but about one magnetic run in fifty ended in another state."}, "notes": ["The hull is built from a list of measured and predicted phases of these elements, in the same method. Most of those were relaxed by a learned potential and then loosely by DFT, which in a few left the potential's cell as it was.", "The energies of the metals with a U, and of O₂, F₂ and Cl₂, each have a shift that is fitted to measured formation enthalpies.", "A label such as O1 counts that element's sites, in the structure's order.", "The formation energy is relative to fcc Ca, Cu's fitted energy, fcc Rh and O₂'s fitted energy.", "Our list of phases has no other structure of this formula, so none was compared.", "The calculation leaves out spin–orbit coupling, which is strong on Rh, and can change or remove the moments, and with them the order and any gap.", "r²SCAN+U can choose the wrong magnetic order, or give one to a crystal that really has none.", "With a U, an order of the d orbitals can distort a crystal far more than it really does."], "caution": "Some of these results are doubtful; see the notes after them.", "values": {"formation_energy_eV_per_atom": -1.603, "energy_above_hull_meV_per_atom": 64, "band_gap_eV": 0.0, "states_at_fermi_level_per_eV_per_atom": 0.05, "unenhanced_sommerfeld_coefficient_mJ_per_K2_per_mol_of_atoms": 0.13, "density_g_per_cm3": 5.5, "volume_Å3_per_atom": 11.66, "magnetic_order": "ferromagnetic", "kind_of_order_is_decided_in_this_method": false, "net_moment_μB_per_formula_unit": 2.0, "dimensions_of_bonding": 3, "is_polar": false, "nearest_neighbours_Å": {"Cu–O": 1.94, "Rh–O": 1.96, "Ca–O": 2.24}, "neighbours": {"Ca": "8 O (6 at 2.24 to 2.55 and 2 at 2.97 Å)", "Cu": "6 O (2 at 1.94, 2 at 2.09 and 2 at 2.55 Å)", "Rh": "6 O (2 at 1.96, 2 at 1.99 and 2 at 2.06 Å) [RhO₆ octahedron, angles 80 to 100°]", "O1": "2 Rh at 1.96 and 1.99 Å (100° apart), 2 Ca at 2.24 and 2.97 Å and 1 Cu at 2.55 Å", "O2": "2 Cu at 1.94 and 2.09 Å, 1 Rh at 2.06 Å and 2 Ca at 2.30 and 2.55 Å"}, "shortest_distances_of_other_pairs_Å": {"Cu–Cu": 2.85, "Cu–Rh": 3.03, "Rh–Rh": 3.03, "Ca–Cu": 3.07, "Ca–Rh": 3.14, "Ca–Ca": 3.49}, "lowest_mixture_of_other_formulas": [{"formula": "CaRhO3", "space_group": "Cmcm", "share_of_atoms": 0.714, "formation_energy_eV_per_atom": -2.007, "structure_is_from": "the Materials Project"}, {"formula": "CuO", "space_group": "C2/c", "share_of_atoms": 0.286, "formation_energy_eV_per_atom": -0.813, "structure_is_from": "the Materials Project"}], "energy_above_that_mixture_meV_per_atom": 64}, "structure": {"cell": {"a": 6.841, "b": 9.986, "c": 5.707, "beta": 123.12}, "sites": [["Ca", "4e", 0, 0.3992, 0.25], ["Cu", "4a", 0, 0, 0], ["Rh", "4c", 0.25, 0.25, 0], ["O", "8f", 0.0682, 0.2513, 0.5829], ["O", "8f", 0.2346, 0.0475, 0.922]], "relaxed_in": "r²SCAN+U (U = 3 eV on Cu)", "before_relaxation": {"source": "a calculated one from the Alexandria database", "space_group": "Imma", "cell": {"a": 6.156, "b": 6.525, "c": 8.833}, "sites": [["Ca", "4e", 0, 0.25, 0.6792], ["Cu", "4c", 0.25, 0.25, 0.25], ["Rh", "4a", 0, 0, 0], ["O", "8h", 0, 0.0678, 0.2216], ["O", "8i", 0.199, 0.25, 0.9564]]}}, "notes_on_the_results": {"notes": ["A learned potential took the first steps in at least one of the crystal's relaxations, and DFT finished the one that gave this structure. No distortion of lower symmetry was looked for, except any that an order of spins or orbitals brings, so the crystal may be unstable against one.", "The states at the Fermi level are averaged over about 0.1 eV. Its bands overlap so little that this average may be what gives it most of them, so they and the Sommerfeld coefficient are only rough.", "The crystal's relaxation began in space group Imma with 14 atoms in the primitive cell, and didn't keep that symmetry.", "Through its 8 O, Ca shares faces with 2 Cu and 2 Rh, edges with 4 Ca, and corners with 6 Cu and 6 Rh. Through its 6 O, Cu shares faces with 2 Ca, edges with 2 Cu and 4 Rh, and corners with 6 Ca. Through its 6 O, Rh shares faces with 2 Ca, edges with 4 Cu and 2 Rh, and corners with 6 Ca.", "The magnetic order is undecided, since the lowest states are too close to rank with confidence.", "The gap depends on the order: in r²SCAN+U and on the same k-points, another state, with opposed spins and no net moment, has a gap of 0.44 eV.", "Occupations of the d shells' natural orbitals, out of 1 for each spin, with U = 3 eV on Cu: Cu, majority 1.00 × 3, 0.99, 0.98 and minority 1.00 × 2, 0.99, 0.98, 0.40.", "The electrons with a U may settle in several states, and this is the lowest that a search found in this cell. The orbitals with a U have less symmetry than the starting structure, and the atoms were free to follow.", "Any gap is under 0.05 eV, as the valence and conduction bands touch or nearly do.", "The crystal comes out as a metal with its U, which suits insulators: a U favours moments, and an order of charges or orbitals that would open a gap can be missed."]}, "run_times": {"relaxation_and_ground_state": ["The learned potential PET-MAD, first guess at the structure, which DFT may not use (14 atoms): 14 s on 4 vCPUs (AMD EPYC).", "r²SCAN+U single point, 14 runs: from 13 s (14 atoms, 180 k-points, light settings) to 1.8 min (14 atoms, 144 k-points, spin-polarised, light settings) on 4 vCPUs (AMD EPYC), summing to 7.0 min.", "r²SCAN+U single point, 52 runs (spin-polarised): from 8 s (14 atoms, 6×6×6 k-mesh, light settings) to 70 s (28 atoms, 288 k-points) on 16 vCPUs (AMD EPYC), summing to 23 min.", "r²SCAN+U search for the lowest filling of the orbitals, 5 runs (spin-polarised, light settings): from 24 s to 73 s (both of those: 28 atoms, 12 k-points) on 4 vCPUs, summing to 4.1 min.", "r²SCAN+U search for the lowest filling of the orbitals (28 atoms, 12 k-points, spin-polarised, light settings): 20 s on 16 vCPUs (Intel Xeon).", "r²SCAN+U relaxation, 18 runs (spin-polarised): from 17 s (14 atoms, 240 k-points, 3 steps) to 4.0 min (28 atoms, 128 k-points, 7 steps) on 16 vCPUs, summing to 20 min.", "r²SCAN+U single point (14 atoms, 180 k-points, spin-polarised, light settings): 33 s on 16 vCPUs (AMD EPYC).", "r²SCAN+U relaxation, 7 runs (spin-polarised): from 22 s (28 atoms, 63 k-points, 2 steps) to 6.6 min (28 atoms, 63 k-points, 6 steps) on 16 vCPUs (Intel Xeon), summing to 21 min.", "r²SCAN+U single point, 43 runs (spin-polarised): from 8 s (28 atoms, 16 k-points, light settings) to 5.9 min (28 atoms, 288 k-points) on 16 vCPUs (Intel Xeon), summing to 42 min.", "r²SCAN+U single point, 2 runs (14 atoms): 20 s (180 k-points, light settings) and 66 s (60 k-points, spin-polarised) on 4 vCPUs (Intel Xeon).", "r²SCAN+U single point with band energies, 5 runs (14 atoms, 576 k-points, spin-polarised): from 53 s (bands at 27 k-points) to 3.5 min (bands at 19 k-points) on 16 vCPUs (Intel Xeon), summing to 7.6 min.", "Together these used 32 vCPU-hours."]}}